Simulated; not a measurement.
{"series": "Capture at the levels of Ga_As in zinc-blende GaAs", "what_changes": "the charge", "about": "These values are gathered from the members' own records, and the series may have further members that aren't given here. A pair of members is compared in the methods that have both. The methods disagree on it if two put it in opposite orders, each by more than any stated margin, and it's otherwise too close to tell if one is within that margin. Signs are counted likewise. A percentage is null where the mean size is within the margin. Agreement between methods doesn't show that they're right.", "quantities": [{"quantity": "the level above the valence band, in eV", "methods_and_checks": ["DFT, in supercells of 120 to 224 sites, with the screened hybrid HSE06, r²SCAN with 1/ε∞ of exact exchange (DD-r²SCAN), the middle-range hybrid HISS and plain r²SCAN. Each has its own band edges and its own curves, along the line between the two charges' minima. A small v is a vacancy. HSE06's levels passed their lab check, missing 55 measured ones, mostly in Si, Ge and GaN, by 0.13 eV on average (10% of the gap), while HISS's and r²SCAN's failed it. HSE06's differences within a host missed by 0.14 eV, nearly their own mean size, its only three in oxides were about 0.4 eV too shallow, and no gate oxide or silicon nitride was checked."], "members": [{"member": "(+1/0)", "note": "Its own record has further notes. It's outside the gap in r²SCAN.", "DD-r²SCAN": 0.09, "r²SCAN": -0.08}, {"member": "(0/-1)", "note": "Its own record has further notes.", "HSE06": 0.46, "DD-r²SCAN": 0.39, "HISS": 0.62}, {"member": "(-1/-2)", "HSE06": 0.75, "DD-r²SCAN": 0.75, "HISS": 0.89, "r²SCAN": 0.56}]}, {"quantity": "the mean of the two charges' relaxation energies, in eV", "methods_and_checks": ["DFT, in supercells of 120 to 224 sites, with the screened hybrid HSE06, r²SCAN with 1/ε∞ of exact exchange (DD-r²SCAN), the middle-range hybrid HISS and plain r²SCAN. Each has its own band edges and its own curves, along the line between the two charges' minima. A small v is a vacancy. These missed their lab check: 20 in HSE06, mostly in GaN, were too large by 0.17 eV on average (53% of their mean), as an offset and not a factor, though changes within a host were good to 28%."], "members": [{"member": "(+1/0)", "note": "Its own record has further notes. r²SCAN's rests on an extended curve."}, {"member": "(0/-1)", "note": "Its own record has further notes."}, {"member": "(-1/-2)"}]}, {"quantity": "the classical barrier to capturing an electron, in eV, where the level is in the gap and the curves give one under 2.5", "methods_and_checks": ["DFT, in supercells of 120 to 224 sites, with the screened hybrid HSE06, r²SCAN with 1/ε∞ of exact exchange (DD-r²SCAN), the middle-range hybrid HISS and plain r²SCAN. Each has its own band edges and its own curves, along the line between the two charges' minima. A small v is a vacancy. These missed their lab check: half of 16 in HSE06 were 0.12 to 2.3 eV where the measured activation energy is under 0.09, so a high one doesn't show that the real capture is slow."], "members": [{"member": "(+1/0)", "note": "Its own record has further notes. HSE06's, DD-r²SCAN's and HISS's rest on an extended curve."}, {"member": "(0/-1)", "note": "Its own record has further notes. HSE06's and HISS's rest on an extended curve.", "HSE06": 0.07, "HISS": 0.08}, {"member": "(-1/-2)", "r²SCAN": 0.04}]}, {"quantity": "the classical barrier to capturing a hole, in eV, where the level is in the gap and the curves give one under 2.5", "methods_and_checks": ["DFT, in supercells of 120 to 224 sites, with the screened hybrid HSE06, r²SCAN with 1/ε∞ of exact exchange (DD-r²SCAN), the middle-range hybrid HISS and plain r²SCAN. Each has its own band edges and its own curves, along the line between the two charges' minima. A small v is a vacancy. These missed their lab check: half of 16 in HSE06 were 0.12 to 2.3 eV where the measured activation energy is under 0.09, so a high one doesn't show that the real capture is slow."], "members": [{"member": "(+1/0)", "note": "Its own record has further notes.", "HSE06": 0.02, "DD-r²SCAN": 0.02, "HISS": 0.0}, {"member": "(0/-1)", "note": "Its own record has further notes. HSE06's is 0.1 to 0.3, by where the extension begins."}, {"member": "(-1/-2)", "note": "HSE06's, DD-r²SCAN's, HISS's and r²SCAN's rest on an extended curve."}]}]}